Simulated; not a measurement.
{"formula": "LuBi3O6", "space_group": "R-3", "property": "surface energy and band edges", "of": {"face": "(1 0 -1 1)", "terminations": ["Bi, with O at 0.22 Å and O at 0.31 Å beneath it as cut", "O, with Bi at 0.34 Å beneath it as cut"]}, "method": {"name": "r²SCAN on a slab", "program": "dft"}, "notes": ["The slab's two sides differ, so its energy and stress are their means, and any pair of numbers is in the order of the terminations.", "The slab is bare and stoichiometric. A learned potential (PET-OMat) chose its cut.", "The values leave out spin–orbit coupling.", "The remaining notes are on the crystal's structure and ground state.", "With spin–orbit coupling a gap in r²SCAN is usually too narrow, so it needn't be nearer the real one than the gap without."], "caution": "Some of these results are doubtful; see the notes after them.", "structure": {"cell": {"a": 10.336, "c": 10.951}, "sites": [["Lu", "3a", 0, 0, 0], ["Lu", "3b", 0, 0, 0.5], ["Bi", "18f", 0.0494, 0.257, 0.2058], ["O", "18f", 0.021, 0.1737, 0.869], ["O", "18f", 0.0526, 0.202, 0.3921]], "relaxed_in": "r²SCAN", "starting_structure": "a calculated one from the Materials Project", "slab": {"atoms": 60, "thickness_A": 20.8, "surface_cell": {"a": 7.0, "b": 7.0, "gamma": 95.3}}}, "values": {"mean_surface_energy_J_per_m2": null, "ionisation_energy_eV": null, "electron_affinity_eV": null}, "ground_state": {"method": "r²SCAN", "program": "dft", "energy_above_hull_meV_per_atom": 67, "magnetic_order": "none"}, "notes_on_the_results": {"notes": ["As cut, the slab has an electric field inside, from a polar cut or from charge that passes between its sides, and it wasn't relaxed. Another termination of this face needn't have one. Such a field tilts a slab's levels, and makes its energy depend on its thickness. So its figures are unreliable, and none is given as a value.", "The cut breaks 8.2 Bi–O (2.12 to 2.43 Å) and 2.1 Lu–O (2.22 Å) bonds per nm², besides 4.1 Bi–O (2.71 to 2.88 Å) contacts, for the two new faces together.", "The remaining notes are on the crystal's structure and ground state.", "Without spin–orbit coupling, a wide gap in r²SCAN of an oxide of Bi is typically within about 10% of the measured edge of absorption."], "on_the_method": {"known_error": "None applies, since it gives no value."}}, "run_times": {"this_property": ["The learned potential PET-OMat, first guess at the structure, which DFT may not use (20 atoms): 9 s on 4 vCPUs (AMD EPYC).", "The learned potential PET-OMat, screening and relaxations of candidate slabs, 4 runs (at most 128 atoms): from 3.4 min (1 face) to 9.3 min (14 faces) on 16 vCPUs (AMD EPYC), summing to 20 min.", "r²SCAN relaxation in a fixed cell, 5 runs (cell with vacuum): from 53 s (60 atoms, 6 k-points, 11 steps) to 5.2 min (160 atoms, 3 k-points, 16 steps) on 16 vCPUs (AMD EPYC), summing to 12 min.", "r²SCAN single point, 12 runs: from 11 s (20 atoms, 52 k-points) to 3.7 min (60 atoms, 64 k-points, cell with vacuum) on 16 vCPUs (AMD EPYC), summing to 17 min.", "r²SCAN single point, 3 runs (20 atoms): from 15 s to 19 s (both of those: 36 k-points) on 4 vCPUs (AMD EPYC), summing to 52 s.", "r²SCAN single point with band energies, 2 runs (cell with vacuum): 3.2 min (160 atoms, 3 k-points, bands at 11 k-points) and 6.0 min (180 atoms, 4 k-points, bands at 14 k-points) on 16 vCPUs (AMD EPYC).", "r²SCAN single point with band energies, 2 runs (20 atoms, bands at 1 k-point): 10 s (54 k-points) and 10 s (3×3×3 k-mesh) on 4 vCPUs.", "HSE06 single point with band energies (20 atoms, 54 k-points, bands at 1 k-point): 31 s on 16 vCPUs (AMD EPYC).", "HSE06 single point (100 atoms, 2 k-points, cell with vacuum): 3.3 min on 16 vCPUs (AMD EPYC).", "Together these used 17 vCPU-hours.", "These runs were for 5 cuts of its faces together."]}}